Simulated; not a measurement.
{"formula": "NbS3", "space_group": "Cmcm", "property": "relaxed structure and formation energy", "method": {"name": "r²SCAN+rVV10", "program": "dft", "known_error": "On layered crystals in our tests, it missed measured formation enthalpies by 0.08 eV per atom and volumes by 1.9% on average. Its competing phases and elements may have used any of our builds. Put on one zero, their energies agreed within 0.13 meV per atom in nine of ten, but about one magnetic run in fifty ended in another state."}, "notes": ["The hull is built from a list of measured and predicted phases of these elements, in the same method. Most of those were relaxed by a learned potential and then loosely by DFT, which in a few left the potential's cell as it was.", "In our tests the cohesive energies of 22 transition metals missed by 0.4 eV per atom on average, and a compound carries its elements' errors in proportion.", "The states at the Fermi level are averaged over about 0.1 eV.", "A label such as S1 counts that element's sites, in the structure's order.", "The formation energy is relative to bcc Nb and orthorhombic S₈."], "caution": "Some of these results are doubtful; see the notes after them.", "values": {"formation_energy_eV_per_atom": -0.919, "energy_above_hull_meV_per_atom": 54, "cohesive_energy_eV_per_atom": 4.92, "band_gap_eV": 0.0, "states_at_fermi_level_per_eV_per_atom": 0.27, "unenhanced_sommerfeld_coefficient_mJ_per_K2_per_mol_of_atoms": 0.64, "density_g_per_cm3": 4.27, "volume_Å3_per_atom": 18.37, "magnetic_order": "none", "dimensions_of_bonding": 2, "is_polar": false, "nearest_neighbours_Å": {"S–S": 2.32, "Nb–S": 2.51}, "neighbours": {"Nb": "8 S (4 at 2.51, 2 at 2.53 and 2 at 2.65 Å)", "S1": "4 Nb (2 at 2.53 and 2 at 2.65 Å)", "S2": "2 S at 2.32 and 2.59 Å and 2 Nb at 2.51 Å"}, "shortest_distances_of_other_pairs_Å": {"Nb–Nb": 3.35}, "lowest_mixture_of_other_formulas": [{"formula": "NbS4", "space_group": "C2/c", "share_of_atoms": 0.625, "formation_energy_eV_per_atom": -0.763, "structure_is_by_analogy": true}, {"formula": "NbS2", "space_group": "P6_3/mmc", "share_of_atoms": 0.375, "formation_energy_eV_per_atom": -1.225, "structure_is_from": "the Materials Project"}], "energy_above_that_mixture_meV_per_atom": 17}, "measured": ["Measured on NbS3 (type II, P21/m): band gap 0.38 eV (Peierls gap 2Δ of the charge-density-wave state).", "Measured on NbS3 (distorted ZrSe3 type, P-1): density 4.143 g/cm³."], "structure": {"cell": {"a": 4.906, "b": 17.895, "c": 3.348}, "sites": [["Nb", "4c", 0, 0.1688, 0.25], ["S", "4c", 0, 0.7255, 0.25], ["S", "8g", 0.2365, 0.913, 0.25]], "relaxed_in": "r²SCAN+rVV10", "before_relaxation": {"source": "a calculated one from the Alexandria database", "space_group": "Cmcm", "cell": {"a": 4.917, "b": 19.806, "c": 3.366}, "sites": [["Nb", "4c", 0, 0.1777, 0.25], ["S", "4c", 0, 0.7262, 0.25], ["S", "8g", 0.2217, 0.9013, 0.25]]}}, "notes_on_the_results": {"notes": ["DFT reaches this structure both by itself and after a learned potential has taken the relaxation's first steps. No distortion of lower symmetry was looked for, except any that an order of spins or orbitals brings, so the crystal may be unstable against one.", "In a separate calculation of its elastic constants at 0 K, a strain lowered the structure's energy, so it came out mechanically unstable. These values are for it undistorted.", "Through its 8 S, Nb shares faces with 2 Nb, edges with 4 Nb, and corners with 2 Nb.", "The strongest bonds, judged by their lengths, form layers, and the shortest contact between those is S–S at 3.54 Å.", "The crystal lies 54 meV per atom above another structure of this formula, one from the Materials Project in space group P2_1/m. That structure has a formation energy of −0.973 eV per atom and 18.9 Å³ per atom, and is listed with 24 atoms in its primitive cell. On its own mesh of k-points, that structure's gap is zero in r²SCAN+rVV10. The Materials Project or the COD lists a sample in that space group.", "No lower state came from starting with parallel or opposed spins.", "Its electrons could fill whole bands, but these overlap the next by at least 1.98 eV."]}, "run_times": {"relaxation_and_ground_state": ["The learned potential PET-MAD, first guess at the structure, which DFT may not use (8 atoms): 10 s on 4 vCPUs (AMD EPYC).", "r²SCAN+rVV10 single point, 9 runs (8 atoms): from 9 s (60 k-points, spin-polarised) to 18 s (216 k-points, spin-polarised, light settings) on 4 vCPUs (AMD EPYC), summing to 1.8 min.", "r²SCAN+rVV10 single point, 4 runs (16 atoms, spin-polarised, light settings): from 7 s (120 k-points) to 12 s (144 k-points) on 16 vCPUs (AMD EPYC), summing to 36 s.", "r²SCAN+rVV10 relaxation, 2 runs (8 atoms, 17 steps): 22 s (224 k-points) and 28 s (640 k-points) on 16 vCPUs (AMD EPYC).", "r²SCAN+rVV10 relaxation, 2 runs (8 atoms, 96 k-points, 6 steps): 16 s each on 4 vCPUs (AMD EPYC).", "r²SCAN+rVV10 single point with band energies (8 atoms, 320 k-points, bands at 270 k-points): 9 s on 16 vCPUs (AMD EPYC).", "Together these used 35 vCPU-minutes."]}}